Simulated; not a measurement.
{"formula": "Sr6ScAl(BO3)6", "space_group": "R-3", "property": "relaxed structure and formation energy", "method": {"name": "r²SCAN", "program": "dft", "known_error": "On oxides and halides in our tests, it missed measured formation enthalpies by 0.07 eV per atom and volumes by 1% on average. Its competing phases and elements may have used any of our builds. Put on one zero, their energies agreed within 0.13 meV per atom in nine of ten, but about one magnetic run in fifty ended in another state."}, "notes": ["A learned potential took the relaxation's first steps, and DFT finished it. No distortion of lower symmetry was looked for, except any that an order of spins or orbitals brings, so the crystal may be unstable against one.", "The hull is built from a list of measured and predicted phases of these elements, in the same method. Most of those were relaxed by a learned potential and then loosely by DFT, which in a few left the potential's cell as it was.", "In our tests the cohesive energies of 22 transition metals missed by 0.4 eV per atom on average, and a compound carries its elements' errors in proportion.", "A label such as O1 counts that element's sites, in the structure's order.", "Our list of phases has no other structure of this formula, so none was compared.", "The gap in r²SCAN is typically 20 to 30% too narrow, by our tests."], "values": {"formation_energy_eV_per_atom": -3.144, "energy_above_hull_meV_per_atom": 0, "cohesive_energy_eV_per_atom": 6.48, "band_gap_eV": 5.37, "gap_is_direct": false, "least_direct_gap_eV": 5.4, "density_g_per_cm3": 4.19, "volume_Å3_per_atom": 11.77, "magnetic_order": "none", "dimensions_of_bonding": 3, "is_polar": false, "nearest_neighbours_Å": {"B–O": 1.37, "Al–O": 1.91, "Sc–O": 2.13, "Sr–O": 2.52}, "neighbours": {"Sr": "9 O at 2.52 to 2.78 Å [1 more O at 3.44 Å]", "Sc": "6 O at 2.13 Å [ScO₆ octahedron]", "Al": "6 O at 1.91 Å [AlO₆ octahedron, angles 86 to 94°]", "B": "3 O (1 at 1.37, 1 at 1.38 and 1 at 1.39 Å)", "O1": "1 B at 1.37 Å and 4 Sr at 2.57 to 2.75 Å", "O2": "1 B at 1.39 Å, 1 Sc at 2.13 Å (B–O–Sc 111°) and 2 Sr at 2.52 and 2.69 Å", "O3": "1 B at 1.38 Å, 1 Al at 1.91 Å (B–O–Al 139°) and 3 Sr (1 at 2.62, 1 at 2.72 and 1 at 2.78 Å)"}, "shortest_distances_of_other_pairs_Å": {"Sr–B": 2.87, "Sr–Al": 3.35, "Sr–Sr": 3.79, "Sr–Sc": 3.94}, "lowest_mixture_of_other_formulas": [{"formula": "Sr3Sc(BO3)3", "space_group": "R-3", "share_of_atoms": 0.5, "formation_energy_eV_per_atom": -3.181, "structure_is_from": "the Materials Project"}, {"formula": "Sr3(BO3)2", "space_group": "R-3c", "share_of_atoms": 0.288, "formation_energy_eV_per_atom": -3.097, "structure_is_from": "the Materials Project"}, {"formula": "SrAlB3O7", "space_group": "Cmme", "share_of_atoms": 0.166, "formation_energy_eV_per_atom": -2.965, "structure_is_by_analogy": true}, {"formula": "SrAl12O19", "space_group": "P6_3/mmc", "share_of_atoms": 0.046, "formation_energy_eV_per_atom": -3.321, "structure_is_from": "the Materials Project"}], "energy_above_that_mixture_meV_per_atom": -17}, "structure": {"cell": {"a": 12.04, "c": 9.002}, "sites": [["Sr", "18f", 0.0401, 0.4727, 0.305], ["Sc", "3a", 0, 0, 0], ["Al", "3b", 0, 0, 0.5], ["B", "18f", 0.056, 0.1864, 0.2388], ["O", "18f", 0.0108, 0.2643, 0.1914], ["O", "18f", 0.0279, 0.8754, 0.1428], ["O", "18f", 0.0439, 0.1501, 0.3862]], "relaxed_in": "r²SCAN", "before_relaxation": {"source": "a calculated one from the Materials Cloud three-dimensional crystals database, as copied in the data set Massive Atomic Diversity", "space_group": "R-3", "cell": {"a": 11.96, "c": 8.987}, "sites": [["Sr", "18f", 0.0399, 0.4724, 0.3047], ["Sc", "3a", 0, 0, 0], ["Al", "3b", 0, 0, 0.5], ["B", "18f", 0.0556, 0.1863, 0.2379], ["O", "18f", 0.0106, 0.2652, 0.1891], ["O", "18f", 0.0262, 0.8743, 0.1428], ["O", "18f", 0.0437, 0.1513, 0.3866]]}}, "notes_on_the_results": {"notes": ["Through its 9 O, Sr shares faces with 2 Sr and 1 Al, edges with 5 Sr and 3 B, and corners with 4 Sr, 2 Sc and 3 B. Through its 6 O, Sc shares corners with 12 Sr and 6 B. Through its 6 O, Al shares faces with 6 Sr, and corners with 6 B. Through its 3 O, B shares edges with 3 Sr, and corners with 3 Sr, 1 Sc and 1 Al.", "The formation energy is relative to fcc Sr (ferromagnetic in r²SCAN, unlike the real metal; the moments lower that metal by about 8 meV per Sr atom), hcp Sc (ferromagnetic in r²SCAN, unlike the real metal; the moments lower that metal by about 40 meV per Sc atom), fcc Al, α-rhombohedral B and O₂ molecules.", "No moments survive from a start with parallel spins.", "The band gap is indirect, from a point near k = (0.67, −0.56, 0.17) to the zone-boundary point k = (0.5, 0, 0.5). The least direct gap lies at a point near k = (0.74, −0.37, 0.06). Here k is in the reciprocal axes of the conventional cell."]}, "run_times": {"relaxation_and_ground_state": ["The learned potential PET-MAD, first guess at the structure, which DFT may not use (32 atoms): 16 s on 4 vCPUs (AMD EPYC).", "r²SCAN single point (32 atoms, 3×3×3 k-mesh, spin-polarised): 17 s on 4 vCPUs (AMD EPYC).", "r²SCAN single point (32 atoms, 100 k-points): 8 s on 16 vCPUs (AMD EPYC).", "r²SCAN relaxation (32 atoms, 3×3×3 k-mesh, 4 steps): 8 s on 16 vCPUs (AMD EPYC).", "r²SCAN single point with band energies, 2 runs (32 atoms, 3×3×3 k-mesh): 15 s (bands at 52 k-points) and 20 s (bands at 77 k-points) on 16 vCPUs (AMD EPYC).", "Together these used 16 vCPU-minutes."]}}